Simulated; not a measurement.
{"formula": "Ba2Mg6Al", "space_group": "C2/m", "property": "plasma frequency and Fermi velocity", "method": {"name": "r²SCAN", "program": "The DFT code and BoltzTraP2 26.3.1", "known_error": "In our tests on 28 metals, its plasma frequencies missed the measured ones by 13% in the median and were mostly too high, most of all in the magnets Fe and FeSn, at 1.7 and 2.6 times the measured."}, "notes": ["BoltzTraP2 interpolated the bands from 4575 irreducible k-points. The sums over the Fermi surface are at 300 K, without spin–orbit coupling. The plasma frequency is Drude's, unscreened. All electrons are taken to have one mean free path λ, which isn't calculated. Correlations that make electrons heavier are left out."], "values": {"plasma_frequency_eV": 3.33, "rms_fermi_velocity_1e5_m_per_s": 4.74, "resistivity_times_mean_free_path_1e-16_ohm_m2": 22.6, "lowest_plasma_frequency_eV": 3.23, "highest_plasma_frequency_eV": 3.49, "resistivity_times_mean_free_path_along_best_axis_1e-16_ohm_m2": 20.3, "resistivity_times_mean_free_path_along_worst_axis_1e-16_ohm_m2": 24.2}, "structure": {"cell": {"a": 10.711, "b": 6.839, "c": 7.351, "beta": 96.7}, "sites": [["Ba", "4i", 0.3416, 0, 0.1113], ["Mg", "4i", 0.1284, 0, 0.6831], ["Mg", "8j", 0.115, 0.2676, 0.3628], ["Al", "2a", 0, 0, 0]], "relaxed_in": "r²SCAN", "starting_structure": "a calculated one from the Alexandria database"}, "ground_state": {"method": "r²SCAN", "program": "dft", "energy_above_hull_meV_per_atom": 79, "magnetic_order": "none"}, "notes_on_the_results": {"notes": ["The plasma frequency is 3.49 eV along [101], 3.25 along b and 3.23 at 20° from [10−1], with a root mean square of 3.33. On their own k-mesh, these sums have 0.56 states per eV and atom at the Fermi level.", "The resistivity times λ is 20.3 × 10⁻¹⁶ Ω m² at 25° from the normal to the ab plane, 23.7 at 7° from [10−1] and 24.2 along b, with a harmonic mean of 22.6."]}, "run_times": {"this_property": ["r²SCAN single point with band energies, 10 runs (9 atoms, 180 k-points): from 8 s (bands at 320 k-points) to 34 s (bands at 2,288 k-points) on 16 vCPUs (AMD EPYC), summing to 2.9 min.", "BoltzTraP2, band interpolation and Boltzmann transport, 4 runs (9 atoms): from 4 s (5 bands, 86 irreducible k-points) to 17 s (7 bands, 1,581 irreducible k-points) on 4 vCPUs (AMD EPYC), summing to 31 s.", "BoltzTraP2, band interpolation and Boltzmann transport (9 atoms, 7 bands, 4,575 irreducible k-points): 47 s on 32 vCPUs (AMD EPYC).", "Together these used 74 vCPU-minutes."]}}